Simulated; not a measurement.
{"formula": "C12H18Mn3N4O18", "space_group": "P-1", "property": "electric field gradients and quadrupole couplings", "method": {"name": "r²SCAN+U+rVV10 (U = 1.7 eV on Mn)", "program": "dft", "known_error": "In our tests on 74 crystals, none a known magnet or with a U, 83 quadrupole couplings lay typically 10% from the measured ones, but small ones can be far off, and in four salts with nearly degenerate d orbitals Fe's Mössbauer splittings were mostly 1.6 to 3 times too large."}, "notes": ["The gradients are for atoms at rest. Vzz is the tensor's principal value of largest size. A coupling is the size of eQVzz/h, for the isotope's tabulated quadrupole moment Q (Stone, IAEA, INDC(NDS)-0833, 2021). A site's number counts its element's sites in the structure's order.", "The gradients are those of the magnetic state, whose order, uneven filling of the orbitals or slight distortion can give a site a gradient or an asymmetry that the structure's symmetry forbids. Where it makes a site's atoms differ, the largest is given. An NQR line leaves out the hyperfine field of that order, which would split it.", "Our tests had no ²H, and no ¹⁴N in a molecule. Where water or a CH₃, NH₃ or NH₄ group turns, a measured coupling is an average, and can be far smaller.", "The remaining notes are on the crystal's structure and ground state.", "In our tests on oxides of divalent Mn or Ni, the gap in r²SCAN with a U was mostly too narrow, by up to 1.8 eV.", "r²SCAN+U+rVV10 can choose the wrong magnetic order, or give one to a crystal that really has none."], "caution": "Some of these results are doubtful; see the notes after them.", "structure": {"cell": {"a": 7.04, "b": 9.218, "c": 9.324, "alpha": 111.84, "beta": 109.05, "gamma": 99.14}, "sites": [["N", "2i", 0.1083, 0.187, 0.267], ["N", "2i", 0.1066, 0.2727, 0.54], ["H", "2i", 0.2812, 0.6894, 0.276], ["H", "2i", 0.3191, 0.8472, 0.4427], ["H", "2i", 0.3182, 0.876, 0.9518], ["H", "2i", 0.3159, 0.5999, 0.4971], ["H", "2i", 0.3078, 0.9902, 0.6675], ["H", "2i", 0.4208, 0.0232, 0.1388], ["H", "2i", 0.4929, 0.2714, 0.9786], ["H", "2i", 0.5326, 1.057, 0.6779], ["H", "2i", 0.4614, 0.6267, 0.1141], ["Mn", "1a", 0, 0, 0], ["Mn", "2i", 0.0927, 0.2495, 0.7736], ["C", "2i", 0.0556, 0.1522, 0.3814], ["C", "2i", 0.1956, 0.3436, 0.306], ["C", "2i", 0.1972, 0.4283, 0.5776], ["C", "2i", 0.2214, 0.3727, 0.1629], ["C", "2i", 0.2462, 0.4723, 0.4637], ["C", "2i", 0.2362, 0.5567, 0.7526], ["O", "2i", 0.0505, 0.9937, 0.6638], ["O", "2i", 0.1228, 0.2509, 0.0153], ["O", "2i", 0.163, 0.5062, 0.8384], ["O", "2i", 0.2526, 0.7952, 0.3156], ["O", "2i", 0.3052, 0.979, 0.0257], ["O", "2i", 0.3385, 0.7027, 0.8001], ["O", "2i", 0.3328, 0.5107, 0.1978], ["O", "2i", 0.4264, 0.9559, 0.6493], ["O", "2i", 0.4339, 0.2807, 0.8734]], "relaxed_in": "r²SCAN+U+rVV10 (U = 1.7 eV on Mn)", "starting_structure": "a measured one from the Crystallography Open Database"}, "values": {"sites": {"N1": {"Vzz_1e21_V_per_m2": -6.46, "asymmetry": 0.24, "isotope": "14N", "quadrupole_coupling_size_MHz": 3.19, "highest_NQR_line_MHz": 2.59}, "N2": {"Vzz_1e21_V_per_m2": -6.71, "asymmetry": 0.19, "isotope": "14N", "quadrupole_coupling_size_MHz": 3.32, "highest_NQR_line_MHz": 2.64}, "H1": {"Vzz_1e21_V_per_m2": 3.23, "asymmetry": 0.08, "isotope": "2H", "quadrupole_coupling_size_MHz": 0.224, "highest_NQR_line_MHz": 0.172}, "H2": {"Vzz_1e21_V_per_m2": 2.69, "asymmetry": 0.1, "isotope": "2H", "quadrupole_coupling_size_MHz": 0.186, "highest_NQR_line_MHz": 0.144}, "H3": {"Vzz_1e21_V_per_m2": 3.28, "asymmetry": 0.14, "isotope": "2H", "quadrupole_coupling_size_MHz": 0.226, "highest_NQR_line_MHz": 0.178}, "H4": {"Vzz_1e21_V_per_m2": 2.92, "asymmetry": 0.04, "isotope": "2H", "quadrupole_coupling_size_MHz": 0.202, "highest_NQR_line_MHz": 0.153}, "H5": {"Vzz_1e21_V_per_m2": 3.46, "asymmetry": 0.1, "isotope": "2H", "quadrupole_coupling_size_MHz": 0.239, "highest_NQR_line_MHz": 0.185}, "H6": {"Vzz_1e21_V_per_m2": 3.54, "asymmetry": 0.13, "isotope": "2H", "quadrupole_coupling_size_MHz": 0.245, "highest_NQR_line_MHz": 0.191}, "H7": {"Vzz_1e21_V_per_m2": 3.7, "asymmetry": 0.11, "isotope": "2H", "quadrupole_coupling_size_MHz": 0.255, "highest_NQR_line_MHz": 0.199}, "H8": {"Vzz_1e21_V_per_m2": 3.43, "asymmetry": 0.08, "isotope": "2H", "quadrupole_coupling_size_MHz": 0.237, "highest_NQR_line_MHz": 0.182}, "H9": {"Vzz_1e21_V_per_m2": 3.56, "asymmetry": 0.1, "isotope": "2H", "quadrupole_coupling_size_MHz": 0.246, "highest_NQR_line_MHz": 0.191}, "Mn1": {"Vzz_1e21_V_per_m2": 6.44, "asymmetry": 0.34, "Vzz_axis": "at 87° to its shortest bond (to O)", "isotope": "55Mn", "quadrupole_coupling_size_MHz": 51.4, "highest_NQR_line_MHz": 15.1}, "Mn2": {"Vzz_1e21_V_per_m2": -2.4, "asymmetry": 0.63, "Vzz_axis": "at 39° to its shortest bond (to O)", "isotope": "55Mn", "quadrupole_coupling_size_MHz": 19.2, "highest_NQR_line_MHz": 5.39}, "C1": {"Vzz_1e21_V_per_m2": 2.43, "asymmetry": 0.11}, "C2": {"Vzz_1e21_V_per_m2": 3.37, "asymmetry": 0.52}, "C3": {"Vzz_1e21_V_per_m2": 3.6, "asymmetry": 0.48}, "C4": {"Vzz_1e21_V_per_m2": 3.61, "asymmetry": 0.32}, "C5": {"Vzz_1e21_V_per_m2": 2.25, "asymmetry": 0.16}, "C6": {"Vzz_1e21_V_per_m2": 3.56, "asymmetry": 0.18}, "O1": {"Vzz_1e21_V_per_m2": -13.5, "asymmetry": 0.88, "isotope": "17O", "quadrupole_coupling_size_MHz": 8.38, "highest_NQR_line_MHz": 2.26}, "O2": {"Vzz_1e21_V_per_m2": -10.6, "asymmetry": 0.95, "isotope": "17O", "quadrupole_coupling_size_MHz": 6.56, "highest_NQR_line_MHz": 1.75}, "O3": {"Vzz_1e21_V_per_m2": -12.4, "asymmetry": 0.58, "isotope": "17O", "quadrupole_coupling_size_MHz": 7.67, "highest_NQR_line_MHz": 2.17}, "O4": {"Vzz_1e21_V_per_m2": -10.5, "asymmetry": 0.93, "isotope": "17O", "quadrupole_coupling_size_MHz": 6.5, "highest_NQR_line_MHz": 1.74}, "O5": {"Vzz_1e21_V_per_m2": -13.7, "asymmetry": 0.73, "isotope": "17O", "quadrupole_coupling_size_MHz": 8.5, "highest_NQR_line_MHz": 2.35}, "O6": {"Vzz_1e21_V_per_m2": -13.1, "asymmetry": 0.39, "isotope": "17O", "quadrupole_coupling_size_MHz": 8.1, "highest_NQR_line_MHz": 2.36}, "O7": {"Vzz_1e21_V_per_m2": -13.8, "asymmetry": 0.41, "isotope": "17O", "quadrupole_coupling_size_MHz": 8.54, "highest_NQR_line_MHz": 2.48}, "O8": {"Vzz_1e21_V_per_m2": -11.5, "asymmetry": 0.99, "isotope": "17O", "quadrupole_coupling_size_MHz": 7.15, "highest_NQR_line_MHz": 1.9}, "O9": {"Vzz_1e21_V_per_m2": -13.9, "asymmetry": 0.75, "isotope": "17O", "quadrupole_coupling_size_MHz": 8.6, "highest_NQR_line_MHz": 2.37}}}, "ground_state": {"method": "r²SCAN+U+rVV10", "program": "dft", "energy_above_hull_meV_per_atom": 115, "magnetic_order": "ferrimagnetic", "kind_of_order_is_decided_in_this_method": false}, "notes_on_the_results": {"notes": ["By Löwdin's projections, Mn1's d orbitals hold 5.19 electrons, and dxy + dx²−y² − (dxz + dyz)/2 − dz² is +0.03, with z along the axis of Vzz; Mn2's d orbitals hold 5.19 electrons, and dxy + dx²−y² − (dxz + dyz)/2 − dz² is −0.02, with z along the axis of Vzz. These counts move charge from anions to cations, so they compare only between sites with like neighbours, and to about 0.03 electron. A positive imbalance makes Vzz more positive, but uneven p orbitals, which aren't counted, often outweigh it.", "Where the asymmetry is near 1, Vzz's sign and axis say little.", "The remaining notes are on the crystal's structure and ground state.", "Its volume ends 7% smaller and its cell's a ends 6% shorter than in the measured structure from which it began. The calculation leaves out thermal and zero-point expansion.", "The magnetic order is undecided, since the lowest states are too close to rank with confidence.", "The gap depends on the order: in r²SCAN+U+rVV10 and on the same k-points, another state, with opposed spins and no net moment, has a gap that is 0.09 eV wider."]}, "run_times": {"this_property": ["r²SCAN+U+rVV10 single point with electric field gradients (55 atoms, 96 k-points, spin-polarised): 1.7 min on 16 vCPUs (AMD EPYC).", "r²SCAN+U+rVV10 single point (55 atoms, 96 k-points, spin-polarised): 2.2 min on 16 vCPUs (AMD EPYC).", "Together these used 63 vCPU-minutes."]}}